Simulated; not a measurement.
{"formula": "YAgSeS", "space_group": "R-3m", "property": "relaxed structure and formation energy", "method": {"name": "r²SCAN", "program": "dft", "known_error": "On compounds other than oxides and halides in our tests, it missed measured formation enthalpies by 0.06 eV per atom and volumes by 1.6% on average. Its competing phases and elements may have used any of our builds. Put on one zero, their energies agreed within 0.13 meV per atom in nine of ten, but about one magnetic run in fifty ended in another state."}, "notes": ["A learned potential took the relaxation's first steps, and DFT finished it. No distortion of lower symmetry was looked for, except any that an order of spins or orbitals brings, so the crystal may be unstable against one.", "The hull is built from a list of measured and predicted phases of these elements, in the same method. Most of those were relaxed by a learned potential and then loosely by DFT, which in a few left the potential's cell as it was.", "In our tests the cohesive energies of 22 transition metals missed by 0.4 eV per atom on average, and a compound carries its elements' errors in proportion.", "The formation energy is relative to fcc Ag, hcp Y (ferromagnetic in r²SCAN, unlike the real metal; the moments lower that metal by about 40 meV per Y atom), trigonal Se and orthorhombic S₈.", "Our list of phases has no other structure of this formula, so none was compared.", "r²SCAN puts Cu's and Ag's filled d levels too high, so such a compound's gap is typically 0.6 to 1.1 eV too narrow, and can close."], "values": {"formation_energy_eV_per_atom": -1.457, "energy_above_hull_meV_per_atom": 58, "cohesive_energy_eV_per_atom": 4.57, "band_gap_eV": 1.95, "gap_is_direct": false, "least_direct_gap_eV": 2.06, "density_g_per_cm3": 5.47, "volume_Å3_per_atom": 23.34, "magnetic_order": "none", "dimensions_of_bonding": 3, "is_polar": false, "nearest_neighbours_Å": {"Y–S": 2.67, "Ag–Se": 2.73}, "neighbours": {"Ag": "4 Se (1 at 2.73 and 3 at 2.79 Å) and 3 Ag at 2.99 Å [AgSe₄ tetrahedron, angles 104 to 114°]", "Y": "4 S (3 at 2.67 and 1 at 2.85 Å) and 3 Se at 3.11 Å", "Se": "4 Ag (1 at 2.73 and 3 at 2.79 Å) and 3 Y at 3.11 Å", "S": "4 Y (3 at 2.67 and 1 at 2.85 Å)"}, "shortest_distances_of_other_pairs_Å": {"Ag–Y": 3.89}, "lowest_mixture_of_other_formulas": [{"formula": "Y2S3", "space_group": "Ia-3", "share_of_atoms": 0.417, "formation_energy_eV_per_atom": -2.408, "structure_is_by_analogy": true}, {"formula": "YAgSe2", "space_group": "P-42_1m", "share_of_atoms": 0.333, "formation_energy_eV_per_atom": -1.434, "structure_is_by_analogy": true}, {"formula": "Ag2Se", "space_group": "P2_12_12_1", "share_of_atoms": 0.25, "formation_energy_eV_per_atom": -0.132, "structure_is_from": "the Materials Project"}], "energy_above_that_mixture_meV_per_atom": 58}, "structure": {"cell": {"a": 4.402, "c": 33.38}, "sites": [["Ag", "6c", 0, 0, 0.1903], ["Y", "6c", 0, 0, 0.3881], ["Se", "6c", 0, 0, 0.1086], ["S", "6c", 0, 0, 0.3029]], "relaxed_in": "r²SCAN", "before_relaxation": {"source": "a calculated one from the Alexandria database", "space_group": "R-3m", "cell": {"a": 4.43, "c": 33.389}, "sites": [["Ag", "6c", 0, 0, 0.1912], ["Y", "6c", 0, 0, 0.388], ["Se", "6c", 0, 0, 0.1084], ["S", "6c", 0, 0, 0.303]]}}, "notes_on_the_results": {"notes": ["Through its 4 Se, Ag shares edges with 3 Ag and 3 Y, and corners with 6 Ag (Ag–Se–Ag 104°) and 6 Y. Through its 3 Se and 4 S, Y shares edges with 3 Ag and 9 Y, and corners with 6 Ag.", "The Y₂S₃ in the mixture lies 9 meV per atom below a measured form, which is in space group P2_1/m (COD 4030479).", "No moments survive from a start with parallel spins.", "The band gap is indirect, from a point near k = (0.09, 0.03, 0.22) to Γ. At their nearest, the two edges' k-points lie 0.17 Å⁻¹ apart. The least direct gap lies at Γ. Here k is in the reciprocal axes of the conventional cell."]}, "run_times": {"relaxation_and_ground_state": ["The learned potential PET-MAD, first guess at the structure, which DFT may not use (8 atoms): 9 s on 4 vCPUs (Intel Xeon).", "r²SCAN single point, 2 runs (8 atoms): 12 s (338 k-points) and 16 s (50 k-points, spin-polarised) on 4 vCPUs (Intel Xeon).", "r²SCAN relaxation (8 atoms, 50 k-points, 5 steps): 19 s on 4 vCPUs (Intel Xeon).", "r²SCAN single point with band energies, 3 runs (8 atoms, 50 k-points): from 8 s (bands at 14 k-points) to 12 s (bands at 19 k-points) on 4 vCPUs (Intel Xeon), summing to 32 s.", "Together these used 5.9 vCPU-minutes."]}}